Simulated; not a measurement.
{"formula": "Ca2CuIn8", "space_group": "P4/mmm", "property": "plasma frequency and Fermi velocity", "method": {"name": "r²SCAN", "program": "The DFT code and BoltzTraP2 26.3.1", "known_error": "In our tests on 28 metals, its plasma frequencies missed the measured ones by 13% in the median and were mostly too high, most of all in the magnets Fe and FeSn, at 1.7 and 2.6 times the measured."}, "notes": ["BoltzTraP2 interpolated the bands from 1320 irreducible k-points. The sums over the Fermi surface are at 300 K, without spin–orbit coupling. The plasma frequency is Drude's, unscreened. All electrons are taken to have one mean free path λ, which isn't calculated. Correlations that make electrons heavier are left out."], "structure": {"cell": {"a": 4.697, "c": 12.119}, "sites": [["Ca", "2g", 0, 0, 0.309], ["Cu", "1a", 0, 0, 0], ["In", "2e", 0, 0.5, 0.5], ["In", "2h", 0.5, 0.5, 0.3031], ["In", "4i", 0, 0.5, 0.1233]], "relaxed_in": "r²SCAN", "starting_structure": "a calculated one from the Alexandria database"}, "values": {"plasma_frequency_eV": 5.95, "rms_fermi_velocity_1e5_m_per_s": 9.0, "resistivity_times_mean_free_path_1e-16_ohm_m2": 13.3, "lowest_plasma_frequency_eV": 5.08, "highest_plasma_frequency_eV": 6.34, "resistivity_times_mean_free_path_along_best_axis_1e-16_ohm_m2": 12.1, "resistivity_times_mean_free_path_along_worst_axis_1e-16_ohm_m2": 16.4}, "ground_state": {"method": "r²SCAN", "program": "dft", "energy_above_hull_meV_per_atom": 30, "magnetic_order": "none"}, "notes_on_the_results": {"notes": ["The plasma frequency is 6.34 eV in the ab plane and 5.08 along c, with a root mean square of 5.95. On their own k-mesh, these sums have 0.41 states per eV and atom at the Fermi level.", "The resistivity times λ is 12.1 × 10⁻¹⁶ Ω m² in the ab plane and 16.4 along c, with a harmonic mean of 13.3."]}, "run_times": {"this_property": ["r²SCAN single point with band energies (11 atoms, 196 k-points, bands at 40 k-points): 26 s on 4 vCPUs (AMD EPYC).", "r²SCAN single point with band energies, 8 runs (11 atoms, 196 k-points): from 11 s (bands at 90 k-points) to 48 s (bands at 1,320 k-points) on 16 vCPUs (AMD EPYC), summing to 2.9 min.", "BoltzTraP2, band interpolation and Boltzmann transport, 5 runs (11 atoms, 7 bands): from 9 s (40 irreducible k-points) to 21 s (1,320 irreducible k-points) on 4 vCPUs (Intel Xeon), summing to 64 s.", "Together these used 52 vCPU-minutes."]}}